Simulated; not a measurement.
{"formula": "V2WIr5", "space_group": "Pbam", "property": "Bader charges", "method": {"name": "r²SCAN, with Bader's analysis of the density", "program": "our DFT code", "known_error": "In our tests on over 100 crystals, our DFT code's and VASP's mean charges of an element differed by 0.01 e in the median, and by about 0.3 e at most, in perchlorates, where our DFT code's match a calculation with all the electrons."}, "notes": ["Sites are numbered by element in the order of the structure's list, and are given only where an element's atoms differ by 0.05 e or more.", "A Bader charge is not an oxidation state: in a salt it's usually smaller, and in an alloy it also counts how the atoms share the space.", "Our own script averages the atoms' charges, and gives any maximum of the density on a bond between two like atoms of a non-metal or metalloid to those atoms.", "Electrons between the atoms, as in an electride, count as an atom's unless the density has a maximum there.", "The values leave out spin–orbit coupling."], "values": {"mean_charges_e": {"V": 1.31, "W": 0.82, "Ir": -0.69}, "charges_of_unlike_sites_e": {"Ir1": -0.74, "Ir2": -0.75, "Ir3": -0.6}, "mean_basin_volumes_Å3": {"V": 8.7, "W": 13.5, "Ir": 16.3}}, "structure": {"cell": {"a": 5.423, "b": 10.851, "c": 3.829}, "sites": [["V", "4g", 0.2378, 0.3716, 0], ["W", "2b", 0, 0, 0.5], ["Ir", "2d", 0, 0.5, 0.5], ["Ir", "4g", 0.2458, 0.1244, 0], ["Ir", "4h", 0.0069, 0.7507, 0.5]], "relaxed_in": "r²SCAN", "starting_structure": "a calculated one from the Alexandria database"}, "ground_state": {"method": "r²SCAN", "program": "our DFT code", "energy_above_hull_meV_per_atom": 61, "magnetic_order": "none"}, "run_times": {"this_property": ["Our DFT code, r²SCAN single point with Bader charges (16 atoms, 420 k-points): 24 s on 16 vCPUs (Intel Xeon)."]}}